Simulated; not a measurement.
{"formula": "FeRhPd2Pt2", "space_group": "Pmc2_1", "property": "plasma frequency and Fermi velocity", "method": {"name": "r²SCAN", "program": "The DFT code and BoltzTraP2 26.3.1", "known_error": "In our tests on 28 metals, its plasma frequencies missed the measured ones by 13% in the median and were mostly too high, most of all in the magnets Fe and FeSn, at 1.7 and 2.6 times the measured."}, "notes": ["BoltzTraP2 interpolated the bands from 1350 irreducible k-points. The sums over the Fermi surface are at 300 K, without spin–orbit coupling. The plasma frequency is Drude's, unscreened. All electrons are taken to have one mean free path λ, which isn't calculated. Correlations that make electrons heavier are left out.", "These are the figures of the magnetic order that is given, and can change much with that order.", "The remaining notes are on the crystal's structure and ground state.", "r²SCAN puts the magnetic metals Cr, Fe and Co too low in energy beside many of their compounds, so one that has been made can seem unstable, most of all where that element is among its competing phases.", "r²SCAN can give a metal moments that are too large, or that the real one lacks, and can choose the wrong order."], "structure": {"cell": {"a": 3.842, "b": 8.26, "c": 5.475}, "sites": [["Fe", "2a", 0, 0.1643, 0], ["Rh", "2b", 0.5, -0.0001, 0.2489], ["Pd", "2a", 0, 0.495, 0.9997], ["Pd", "2b", 0.5, 0.3279, 0.7513], ["Pt", "2a", 0, 0.1571, 0.4994], ["Pt", "2b", 0.5, 0.3249, 0.245]], "relaxed_in": "r²SCAN", "starting_structure": "a calculated one from the Alexandria database"}, "values": {"plasma_frequency_eV": 4.31, "rms_fermi_velocity_1e5_m_per_s": 3.58, "resistivity_times_mean_free_path_1e-16_ohm_m2": 11.3, "lowest_plasma_frequency_eV": 3.82, "highest_plasma_frequency_eV": 4.78, "resistivity_times_mean_free_path_along_best_axis_1e-16_ohm_m2": 9.13, "resistivity_times_mean_free_path_along_worst_axis_1e-16_ohm_m2": 15.3, "spin_polarisation_of_current_percent": 35}, "ground_state": {"method": "r²SCAN", "program": "dft", "energy_above_hull_meV_per_atom": 11, "magnetic_order": "ferromagnetic"}, "notes_on_the_results": {"notes": ["The plasma frequency is 4.78 eV along c, 4.27 along a and 3.82 along b, with a root mean square of 4.31.", "The resistivity times λ is 9.13 × 10⁻¹⁶ Ω m² along c, 10.9 along a and 15.3 along b, with a harmonic mean of 11.3.", "The mean plasma frequency is 3.54 eV for the majority spin and 2.45 eV for the minority spin, which add in squares. In these sums the two spins have 0.41 and 0.40 states per eV and atom, with root-mean-square velocities of 4.13 and 2.90 × 10⁵ m/s. With one relaxation time, the current's spin polarisation is 35%, in favour of the majority spin."]}, "run_times": {"this_property": ["r²SCAN single point with band energies, 12 runs (12 atoms, 560 k-points, spin-polarised): from 47 s (bands at 88 k-points) to 1.8 min (bands at 270 k-points) on 16 vCPUs, summing to 17 min.", "BoltzTraP2, band interpolation and Boltzmann transport, 4 runs (12 atoms): from 9 s (23 bands, 88 irreducible k-points) to 28 s (24 bands, 1,350 irreducible k-points) on 4 vCPUs (Intel Xeon), summing to 67 s.", "Together these used 4.6 vCPU-hours."]}}